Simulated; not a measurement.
{"formula": "BaLa2PdO5", "space_group": "P4/mbm", "property": "surface energy and band edges", "of": {"face": "(1 1 0)", "termination": "half a plane of Ba2O2, with La at 0.73 Å beneath it as cut"}, "method": {"name": "r²SCAN on a slab, with HSE06 for the band edges that are marked so", "program": "dft", "known_error": "In our tests on ten faces, ionisation energies were on average 0.4 eV off in HSE06 and 0.8 in r²SCAN, and up to 1.1 and 1.7 too low (MgO), and seven faces' affinities 0.3 and 0.4 eV off on average, and up to 0.9 and 1.2; the surface energy is untested."}, "notes": ["The band edges are the crystal's own, and leave out the face's states in the gap.", "The cut leaves half of one plane on each side, and a face that ends in a whole plane can have very different values.", "The slab is bare and stoichiometric. A learned potential (PET-OMat) chose its cut and starting positions, from which r²SCAN relaxed it, with its middle held. A reconstruction may have been missed.", "The remaining notes are on the crystal's structure and ground state.", "In our tests on compounds of Rh, Ir, Pd, Pt or Au with oxygen or a halogen, the gap in r²SCAN was typically 30 to 50% narrower than HSE06's, which may itself be too wide."], "caution": "Some of these results are doubtful; see the notes after them.", "values": {"surface_energy_J_per_m2": 1.27, "ionisation_energy_eV": 3.45, "electron_affinity_eV": 0.66, "ionisation_energy_hse06_eV": 4.27, "electron_affinity_hse06_eV": 0.0, "gap_at_face_eV": 2.33, "filled_surface_states_above_valence_top_eV": 0.24, "empty_surface_states_below_conduction_bottom_eV": 0.23, "tensile_surface_stress_averaged_over_directions_N_per_m": 0.6, "outer_atoms_move_out_from_slab_middle_A": {"Ba": -0.2, "O": 0.02}}, "structure": {"cell": {"a": 6.886, "c": 5.939}, "sites": [["Ba", "2a", 0, 0, 0], ["La", "4h", 0.1747, 0.6747, 0.5], ["Pd", "2d", 0, 0.5, 0], ["O", "2b", 0, 0, 0.5], ["O", "8k", 0.3581, 0.8581, 0.2448]], "relaxed_in": "r²SCAN", "starting_structure": "a calculated one from the Open Quantum Materials Database", "slab": {"atoms": 90, "thickness_A": 24.3, "surface_cell": {"a": 5.94, "b": 9.74, "gamma": 90.0}}}, "ground_state": {"method": "r²SCAN", "program": "dft", "energy_above_hull_meV_per_atom": 0, "magnetic_order": "none"}, "notes_on_the_results": {"notes": ["The lowest of the face's empty states lies only 0.89 eV under the vacuum level, and so may reach well outside the face.", "The cut breaks 13.8 Ba–O (3.02 Å) and 13.8 La–O (2.34 to 2.54 Å) bonds per nm², for the two new faces together."]}, "run_times": {"this_property": ["The learned potential PET-OMat, first guess at the structure, which DFT may not use (18 atoms): 9 s on 4 vCPUs (AMD EPYC).", "The learned potential PET-OMat, screening and relaxations of candidate slabs, 3 runs (at most 128 atoms): from 1.9 min (1 face) to 5.8 min (13 faces) on 16 vCPUs (Intel Xeon), summing to 10 min.", "r²SCAN relaxation in a fixed cell, 7 runs (cell with vacuum): from 26 s (36 atoms, 9 k-points, 6 steps) to 2.1 min (90 atoms, 6 k-points, 9 steps) on 16 vCPUs (AMD EPYC), summing to 6.7 min.", "r²SCAN relaxation in a fixed cell (54 atoms, 6 k-points, cell with vacuum, 7 steps): 97 s on 4 vCPUs (AMD EPYC 9R45).", "r²SCAN single point, 11 runs: from 14 s (18 atoms, 48 k-points) to 4.4 min (54 atoms, 9 k-points, cell with vacuum) on 4 vCPUs, summing to 13 min.", "r²SCAN single point, 4 runs (cell with vacuum): from 33 s (54 atoms, 12 k-points) to 95 s (90 atoms, 12 k-points) on 16 vCPUs (AMD EPYC), summing to 3.9 min.", "r²SCAN single point with band energies, 4 runs (cell with vacuum): from 76 s (54 atoms, 12 k-points, bands at 22 k-points) to 3.2 min (90 atoms, 12 k-points, bands at 18 k-points) on 16 vCPUs (AMD EPYC), summing to 8.0 min.", "r²SCAN single point with band energies, 2 runs (18 atoms, 36 k-points, bands at 1 k-point): 11 to 12 s each on 4 vCPUs (AMD EPYC).", "HSE06 single point with band energies (18 atoms, 36 k-points, bands at 4 k-points): 34 s on 16 vCPUs (AMD EPYC).", "HSE06 single point, 4 runs (cell with vacuum): from 7.9 min (36 atoms, 6 k-points) to 1.8 h (54 atoms, 4 k-points) on 16 vCPUs (AMD EPYC), summing to 2.7 h.", "Together these used 52 vCPU-hours.", "These runs were for 4 cuts of its faces together."]}}